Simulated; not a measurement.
{"formula": "YCuSeS", "space_group": "P3m1", "property": "effective masses", "method": {"name": "r²SCAN without spin–orbit coupling or phonons, as the bare bands' conductivity masses, averaged over each edge's carriers at 300 K", "program": "The DFT code and BoltzTraP2 26.3.1", "known_error": "In our tests against HSE06 with spin–orbit coupling, r²SCAN's mean masses were 8% off for the electrons of 12 semiconductors and 13% off for the holes of nine, which were mostly too light."}, "notes": ["A carrier's mass is the harmonic mean over directions.", "The distance to the next band is the least at one k-point, among the states within 0.1 eV of the edge.", "Spin–orbit coupling splits a degenerate valence top, and can make the holes' density-of-states mass lighter.", "The remaining notes are on the crystal's structure and ground state.", "r²SCAN puts Cu's and Ag's filled d levels too high, so such a compound's gap is typically 0.6 to 1.1 eV too narrow, and can close."], "values": {"electron_mass_mₑ": 0.93, "electron_masses_by_direction_mₑ": {"in the ab plane": 0.65, "along c": 7.3}, "electron_density_of_states_mass_mₑ": 3.3, "effective_density_of_conduction_states_at_300_K_per_cm3": 1.5e+20, "conduction_bottom_at": "L", "distance_to_the_next_conduction_band_eV": 1.74, "hole_mass_mₑ": 0.71, "hole_masses_by_direction_mₑ": {"in the ab plane": 0.6, "along c": 1.1}, "hole_density_of_states_mass_mₑ": 1.2, "effective_density_of_valence_states_at_300_K_per_cm3": 3.2e+19, "valence_top_at": "Γ", "distance_to_the_next_valence_band_eV": 0.0}, "structure": {"cell": {"a": 4.033, "c": 6.194}, "sites": [["Y", "1a", 0, 0, 0], ["Cu", "1b", "1/3", "2/3", 0.413], ["Se", "1c", "2/3", "1/3", 0.2867], ["S", "1b", "1/3", "2/3", 0.7812]], "relaxed_in": "r²SCAN", "starting_structure": "a calculated one, made by putting other elements into a structure from the Materials Project or the Crystallography Open Database and relaxing it with the learned potential PET-OMat"}, "ground_state": {"method": "r²SCAN", "program": "dft", "energy_above_hull_meV_per_atom": 3, "magnetic_order": "none"}, "notes_on_the_results": {"notes": ["Two bands meet at the valence top."]}, "run_times": {"this_property": ["r²SCAN single point with band energies, 5 runs (4 atoms, 144 k-points): from 8 s (bands at 80 k-points) to 14 s (bands at 320 k-points) on 4 vCPUs (AMD EPYC), summing to 58 s.", "BoltzTraP2, band interpolation and Boltzmann transport (4 atoms, 4 bands, 567 irreducible k-points): 11 s on 4 vCPUs (AMD EPYC).", "Together these used 4.6 vCPU-minutes."]}}